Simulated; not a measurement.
{"formula": "MgGe(BO3)2", "space_group": "R-3", "property": "large polarons", "method": {"name": "r²SCAN, by Fröhlich's model and Feynman's solution of it, from the band masses, the Born charges and the vibrations at Γ", "program": "dft", "known_error": "In our tests on six simple semiconductors and halides, the electrons' coupling lay within 20% of the value that follows from measurements in five (listed by Devreese, arXiv:cond-mat/0004497) and was half of it in CuCl (whose measured phonon we took from memory), and holes, edges of d or f bands and compounds of Pb, Bi or Po weren't tested."}, "notes": ["Masses are in electron masses, at the polar phonons' energy from each band edge, and α is the Fröhlich coupling. The model leaves out short-range forces, which can trap a carrier whatever its α.", "Here k is in the reciprocal vectors of the cell that is given.", "The remaining notes are on the crystal's structure and ground state.", "The gap in r²SCAN is typically 20 to 30% too narrow, by our tests."], "values": {"electron_frohlich_coupling": 2.82, "electron_polaron_binding_meV": 254, "electron_polaron_mass_m_e": 2.1, "hole_frohlich_coupling": 3.82, "hole_polaron_binding_meV": 354, "hole_polaron_mass_m_e": 6.2, "mean_longitudinal_polar_phonon_meV": 88}, "structure": {"cell": {"a": 4.573, "c": 14.405}, "sites": [["Mg", "3a", 0, 0, 0], ["Ge", "3b", 0, 0, 0.5], ["B", "6c", 0, 0, 0.2418], ["O", "18f", 0.0219, 0.3112, 0.2441]], "relaxed_in": "r²SCAN", "starting_structure": "a calculated one, made by putting other elements into a structure from the Materials Project or the Crystallography Open Database and relaxing it with the learned potential PET-OMat"}, "ground_state": {"method": "r²SCAN", "program": "dft", "energy_above_hull_meV_per_atom": 0, "magnetic_order": "none"}, "notes_on_the_results": {"notes": ["ε∞ is 3.16 and ε₀ is 8.23, and 1/ε∞ − 1/ε₀, as a mean over directions, is 0.196. The longitudinal polar modes that screen most lie between 46 and 176 meV. One mean stands for them only roughly.", "Electrons, at the zone-boundary point k = (0, 0, 1.5): the conductivity mass is 1.1, and α uses ⟨√m⟩² = 1.2. Summed over the polar modes, α is 2.82, and with a mean phonon of 87 meV the length √(ħ/2mω) is 6.0 Å. The polaron is bound by 254 meV, and its mass is 2.1. With the band's anisotropy, the coupling is taken to add to the polaron's mass as α = 3.19 would in a round band. By direction and band, the masses run from about 0.78 to 4.7 or more, so one mass stands for them only roughly.", "Holes, at Γ: the conductivity mass is 2.3, and α uses ⟨√m⟩² = 2.3, over 2 bands. Summed over the polar modes, α is 3.82, and with a mean phonon of 88 meV the length √(ħ/2mω) is 4.3 Å. The polaron is bound by 354 meV, and its mass is 6.2. The bands' mixing, which is left out, would make the polaron heavier. By direction and band, the masses run from about 0.72 to 7.0 or more, so one mass stands for them only roughly. So heavy a carrier, with so short a length, may really be a small polaron, which this model doesn't describe. Another valley at a point near k = (0.28, 0.29, 0.03), 0.08 eV further from the gap, is left out."]}, "run_times": {"this_property": ["r²SCAN DFPT Γ-point phonons, permittivity and Born charges with their ground state (10 atoms, 100 k-points, further k-points of its own for the field's response): 15 s on 16 vCPUs (Intel Xeon).", "r²SCAN single point with band energies, 8 runs (10 atoms, 100 k-points): from 6 s (bands at 1 k-point) to 10 s (bands at 7 k-points) on 4 vCPUs (Intel Xeon), summing to 63 s.", "Together these used 8.2 vCPU-minutes."]}}